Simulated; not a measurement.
{"formula": "Ca2RhPdN", "space_group": "P4/mmm", "property": "relaxed structure and formation energy", "method": {"name": "r²SCAN", "program": "dft", "known_error": "On compounds other than oxides and halides in our tests, it missed measured formation enthalpies by 0.06 eV per atom and volumes by 1.6% on average. Its competing phases and elements may have used any of our builds. Put on one zero, their energies agreed within 0.13 meV per atom in nine of ten, but about one magnetic run in fifty ended in another state."}, "notes": ["A learned potential took the relaxation's first steps, and DFT finished it. No distortion of lower symmetry was looked for, except any that an order of spins or orbitals brings, so the crystal may be unstable against one.", "The hull is built from a list of measured and predicted phases of these elements, in the same method. Most of those were relaxed by a learned potential and then loosely by DFT, which in a few left the potential's cell as it was.", "In our tests the cohesive energies of 22 transition metals missed by 0.4 eV per atom on average, and a compound carries its elements' errors in proportion.", "The states at the Fermi level are averaged over about 0.1 eV.", "Our list of phases has no other structure of this formula, so none was compared."], "values": {"formation_energy_eV_per_atom": -0.681, "energy_above_hull_meV_per_atom": 54, "cohesive_energy_eV_per_atom": 4.38, "band_gap_eV": 0.0, "states_at_fermi_level_per_eV_per_atom": 0.41, "unenhanced_sommerfeld_coefficient_mJ_per_K2_per_mol_of_atoms": 0.97, "density_g_per_cm3": 5.46, "volume_Å3_per_atom": 18.47, "magnetic_order": "none", "dimensions_of_bonding": 3, "is_polar": false, "nearest_neighbours_Å": {"Rh–N": 1.87, "Ca–N": 2.48, "Ca–Pd": 3.11}, "neighbours": {"Ca": "2 N at 2.48 Å (180° apart), 4 Rh at 3.11 Å and 4 Pd at 3.11 Å", "Rh": "2 N at 1.87 Å (180° apart), 8 Ca at 3.11 Å and 4 Pd at 3.51 Å", "Pd": "8 Ca at 3.11 Å and 4 Rh at 3.51 Å", "N": "2 Rh at 1.87 Å (180° apart) and 4 Ca at 2.48 Å [NRh₂Ca₄ octahedron]"}, "shortest_distances_of_other_pairs_Å": {"Ca–Ca": 3.51, "Rh–Rh": 3.74, "Pd–Pd": 3.74}, "lowest_mixture_of_other_formulas": [{"formula": "CaPd2", "space_group": "Fd-3m", "share_of_atoms": 0.3, "formation_energy_eV_per_atom": -0.716, "structure_is_from": "the Materials Project"}, {"formula": "CaRhN", "space_group": "P4_2/mmc", "share_of_atoms": 0.3, "formation_energy_eV_per_atom": -0.718, "structure_is_from": "Alexandria"}, {"formula": "Ca3N2", "space_group": "Ia-3", "share_of_atoms": 0.25, "formation_energy_eV_per_atom": -0.953, "structure_is_from": "the Materials Project"}, {"formula": "CaRh2", "space_group": "P6_3/mmc", "share_of_atoms": 0.15, "formation_energy_eV_per_atom": -0.448, "structure_is_by_analogy": true}], "energy_above_that_mixture_meV_per_atom": 54}, "structure": {"cell": {"a": 4.966, "c": 3.745}, "sites": [["Ca", "2e", 0, 0.5, 0.5], ["Rh", "1a", 0, 0, 0], ["Pd", "1c", 0.5, 0.5, 0], ["N", "1b", 0, 0, 0.5]], "relaxed_in": "r²SCAN", "before_relaxation": {"source": "a calculated one from the Alexandria database", "space_group": "P4/mmm", "cell": {"a": 5.003, "c": 3.794}, "sites": [["Ca", "2e", 0, 0.5, 0.5], ["Rh", "1a", 0, 0, 0], ["Pd", "1c", 0.5, 0.5, 0], ["N", "1b", 0, 0, 0.5]]}}, "notes_on_the_results": {"notes": ["The formation energy is relative to fcc Ca, fcc Rh, fcc Pd (ferromagnetic in r²SCAN, unlike the real metal; the moments lower that metal by about 10 meV per Pd atom) and N₂ molecules.", "No lower state came from starting with parallel or opposed spins."]}, "run_times": {"relaxation_and_ground_state": ["The learned potential PET-MAD, first guess at the structure, which DFT may not use (5 atoms): 15 s on 4 vCPUs (AMD EPYC).", "r²SCAN single point, 12 runs: from 5 s (5 atoms, 350 k-points, light settings) to 17 s (10 atoms, 192 k-points, spin-polarised, light settings) on 4 vCPUs (AMD EPYC), summing to 2.0 min.", "r²SCAN relaxation, 2 runs (5 atoms): 11 s (432 k-points, 4 steps) and 18 s (882 k-points, 5 steps) on 4 vCPUs (AMD EPYC).", "r²SCAN single point with band energies (5 atoms, 448 k-points, bands at 228 k-points): 12 s on 4 vCPUs (AMD EPYC).", "Together these used 12 vCPU-minutes."]}}